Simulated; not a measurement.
{"formula": "Ba2YHfO6", "space_group": "Fm-3m", "property": "Bader charges", "method": {"name": "r²SCAN, with Bader's analysis of the density", "program": "our DFT code", "known_error": "In our tests on over 100 crystals, our DFT code's and VASP's mean charges of an element differed by 0.01 e in the median, and by about 0.3 e at most, in perchlorates, where our DFT code's match a calculation with all the electrons."}, "notes": ["A Bader charge is not an oxidation state: in a salt it's usually smaller, and in an alloy it also counts how the atoms share the space.", "Our own script averages the atoms' charges, and gives any maximum of the density on a bond between two like atoms of a non-metal or metalloid to those atoms.", "Electrons between the atoms, as in an electride, count as an atom's unless the density has a maximum there.", "The values leave out spin–orbit coupling.", "The remaining notes are on the crystal's structure and ground state.", "r²SCAN can give a metal moments that are too large, or that the real one lacks, and can choose the wrong order."], "caution": "The crystal's structure or ground state is in some doubt; see the notes after the results.", "values": {"mean_charges_e": {"Ba": 1.59, "Y": 2.2, "Hf": 2.67, "O": -1.34}, "mean_basin_volumes_Å3": {"Ba": 23.9, "Y": 11.8, "Hf": 9.7, "O": 14.9}}, "structure": {"cell": {"a": 8.597}, "sites": [["Ba", "8c", 0.25, 0.25, 0.25], ["Y", "4a", 0, 0, 0], ["Hf", "4b", 0.5, 0.5, 0.5], ["O", "24e", 0.2589, 0, 0]], "relaxed_in": "r²SCAN", "starting_structure": "a calculated one from the Alexandria database"}, "ground_state": {"method": "r²SCAN", "program": "our DFT code", "energy_above_hull_meV_per_atom": 88, "magnetic_order": "ferromagnetic"}, "notes_on_the_results": {"notes": ["The remaining notes are on the crystal's structure and ground state.", "The crystal's carriers and moments are those of holes in its anions' p bands. A functional without exact exchange spreads such holes too far, and so can a hybrid on the same symmetric structure. A real crystal would probably trap them, on single anions or in bonds between two, and not be a magnetic metal."]}, "run_times": {"this_property": ["Our DFT code, r²SCAN single point with Bader charges (10 atoms, 8×8×8 k-mesh, spin-polarised): 34 s on 4 vCPUs (AMD EPYC)."]}}